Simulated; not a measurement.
{"formula": "Sr2Pd4AuBi3", "space_group": "P-4m2", "property": "optical response and colour of a metal", "method": {"name": "r²SCAN+rVV10", "program": "dft", "known_error": "In our tests on 21 metals, its reflectance near 633 nm missed the measured one by 4 percentage points in the median, but by 19 to 28 in copper, TiN and AuAl₂, and in an earlier test by 38 in VN."}, "notes": ["The spectrum is that of independent particles, without local fields or spin–orbit coupling. The free electrons' damping isn't calculated, but taken as 0.1 eV. The transitions between bands are smeared by 0.1 eV, and their lifetimes, which would smooth peaks and dips, are left out.", "A reflectance is a flat surface's at normal incidence, and the colour is that of its mirror reflection in daylight. They and ε are means over polarisations. The film is free-standing and has that mean ε, and the sunlight is AM1.5G. The sphere is far smaller than the wavelength, and a value for a range is a mean over photon energy. The dip is the lowest clear local minimum from 390 to 750 nm, and its place is only rough.", "The lowest plasmon is taken as the first energy at which ε₁ rises through zero with an ε₂ under 2, or under 5 if that zero is sharp. The strongest peak of energy loss can lie far higher. Over 8 eV ε₁ often grazes zero, so the plasmon can be many eV wide, and another zero could have counted. Its energy hasn't been tested against measurement."], "values": {"unscreened_plasma_energy_of_free_electrons_eV": 4.17, "least_unscreened_plasma_energy_over_polarisations_eV": 2.83, "polarisation_of_plasmon_and_onset": "across c", "lowest_plasmon_eV": 10.89, "interband_onset_eV": null, "reflectance_percent": {"450 nm": 41, "550 nm": 52, "633 nm": 53, "650 nm": 53}, "permittivity_at_633_nm": {"ε1": -3.4, "ε2": 14}, "dip_in_reflectance": {"wavelength_nm": 720, "reflectance_percent": 50}, "interband_ε2": {"0.5 eV": 59, "0.75 eV": 31, "1 eV": 26, "1.25 eV": 16, "1.5 eV": 14, "2 eV": 13, "3 eV": 7.6, "5 eV": 7.1}, "plasmonic_quality_−ε1/ε2_at_633_nm": 0.25, "colour_CIELAB": {"L*": 77, "a*": 0, "b*": 11, "C*": 11}, "sunlight_absorbed_by_an_opaque_piece_percent": 43, "daylight_through_a_10_nm_film_percent": 39, "width_of_hyperbolic_range_eV": 0.0, "absorption_of_a_small_sphere_in_water_um2_per_um3": {"400 to 700 nm": 26, "700 to 1350 nm": 8.5}, "mean_interband_ε2_from_800_to_2500_nm": 26}, "structure": {"cell": {"a": 4.762, "c": 10.598}, "sites": [["Sr", "2g", 0, 0.5, 0.2531], ["Pd", "1a", 0, 0, 0], ["Pd", "1b", 0.5, 0.5, 0], ["Pd", "2g", 0, 0.5, 0.6212], ["Au", "1c", 0.5, 0.5, 0.5], ["Bi", "1d", 0, 0, 0.5], ["Bi", "2g", 0, 0.5, 0.8724]], "relaxed_in": "r²SCAN+rVV10", "starting_structure": "a calculated one from the Alexandria database"}, "ground_state": {"method": "r²SCAN+rVV10", "program": "dft", "energy_above_hull_meV_per_atom": 28, "magnetic_order": "none"}, "notes_on_the_results": {"notes": ["The free electrons' plasma energy is 4.17 eV (4.7 across c and 2.8 along c). The plasmon is given for light polarised across c, where the crystal conducts best. That polarisation's ε₁ first rises through zero at 1.74 eV, but with an ε₂ of 12 that is too damped to count as a plasmon. The lowest zero that is sharp, or has little loss, is the plasmon at 10.89 eV.", "For light polarised across c, the ε₂ of the transitions between bands is already over 1 at 0.3 eV, the lowest energy that is looked at, so no onset is given. A clear window, in which it stays under 1 just above the plasmon, is looked for only where the plasmon lies under 5 eV.", "At 633 nm, by axis, ε is 0.42 + 13i across c and −11 + 14i along c. Depending on the polarisation, it reflects 47% across c and 67% along c, a contrast of 21 points by the unrounded values.", "The absorption of a small sphere of it in water has no strong, clear peak between 0.5 and 5 eV, but rises to 61 μm² per μm³ by 5 eV. The sphere's plasmon needs ε₁ near −3.5 and a small ε₂.", "From 2.94 eV to 3.77 eV, ε₁ is negative for one polarisation and positive for another, and that is the widest of several such stretches. But to count as hyperbolic it has to be larger in size than ε₂ in both, and no such range is 0.05 eV wide. Within that stretch it comes nearest at 3.08 eV, where ε is −0.88 + 9.1i across c and 1.1 + 3.8i along c."]}, "run_times": {"this_property": ["r²SCAN+rVV10 single point with independent-particle optics (10 atoms, 256 k-points, 128-point k-mesh for the optics, 179 bands, k·p interpolation between the k-points): 3.0 min on 4 vCPUs (AMD EPYC)."]}}